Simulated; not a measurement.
{"formula": "YbCu4Ga8", "space_group": "I4/mmm", "property": "relaxed structure and formation energy", "method": {"name": "r²SCAN", "program": "dft", "known_error": "On alloys and other crystals with few anions or none in our tests, it missed measured formation enthalpies by 0.05 eV per atom and volumes by 1.5% on average."}, "notes": ["A learned potential took the relaxation's first steps, and DFT finished it. No distortion of lower symmetry was looked for, except any that an order of spins or orbitals brings, so the crystal may be unstable against one.", "The values with spin–orbit coupling rest on a further run, with no atom moved. All the others leave it out.", "The hull is built from a list of measured and predicted phases of these elements, in the same method. Most of those were relaxed by a learned potential and then loosely by DFT, which in a few left the potential's cell as it was.", "In our tests the cohesive energies of 22 transition metals missed by 0.4 eV per atom on average, and a compound carries its elements' errors in proportion.", "The states at the Fermi level are averaged over about 0.1 eV.", "A label such as Ga1 counts that element's sites, in the structure's order.", "The formation energy is relative to fcc Yb, fcc Cu and α-Ga.", "The relaxed crystal is itself among the listed phases, one from the Materials Project.", "r²SCAN binds trivalent Yb too weakly, by about 0.6 eV for each Yb atom beyond its usual error, and divalent YbCl₂ by 0.4, in our tests against measurement. It also puts Yb's filled 4f levels too high, which narrows the gap of a compound of divalent Yb or closes it."], "caution": "Some of these results are doubtful; see the notes after them.", "values": {"formation_energy_eV_per_atom": -0.214, "energy_above_hull_meV_per_atom": 40, "cohesive_energy_eV_per_atom": 3.31, "band_gap_eV": 0.0, "states_at_fermi_level_per_eV_per_atom": 0.28, "unenhanced_sommerfeld_coefficient_mJ_per_K2_per_mol_of_atoms": 0.66, "density_g_per_cm3": 8.3, "volume_Å3_per_atom": 15.15, "magnetic_order": "none", "formation_energy_with_spin_orbit_eV_per_atom": -0.214, "band_gap_with_spin_orbit_eV": 0.0, "states_at_fermi_level_with_spin_orbit_per_eV_per_atom": 0.34, "dimensions_of_bonding": 3, "is_polar": false, "nearest_neighbours_Å": {"Cu–Ga": 2.55, "Yb–Ga": 3.01}, "neighbours": {"Yb": "12 Ga (4 at 3.01 and 8 at 3.21 Å) and 8 Cu at 3.35 Å", "Cu": "8 Ga (4 at 2.55 and 4 at 2.67 Å), 2 Cu at 2.59 Å and 2 Yb at 3.35 Å [icosahedron]", "Ga1": "4 Cu at 2.67 Å, 9 Ga (5 at 2.70 to 2.82 and 4 at 3.21 Å) and 1 Yb at 3.01 Å", "Ga2": "4 Cu at 2.55 Å, 6 Ga (2 at 2.69, 2 at 2.81 and 2 at 2.82 Å) and 2 Yb at 3.21 Å [distorted icosahedron]"}, "lowest_mixture_of_other_formulas": [{"formula": "YbCu6Ga6", "space_group": "Immm", "share_of_atoms": 0.4, "formation_energy_eV_per_atom": -0.279, "structure_is_by_analogy": true}, {"formula": "YbCuGa6", "space_group": "P4/mmm", "share_of_atoms": 0.369, "formation_energy_eV_per_atom": -0.324, "structure_is_from": "OQMD"}, {"formula": "CuGa2", "space_group": "Fm-3m", "share_of_atoms": 0.231, "formation_energy_eV_per_atom": -0.099, "structure_is_by_analogy": true}], "energy_above_that_mixture_meV_per_atom": 40}, "measured": ["Measured: volume 14.84 Å³/atom (296 K, diffraction)."], "structure": {"cell": {"a": 8.727, "c": 5.172}, "sites": [["Yb", "2a", 0, 0, 0], ["Cu", "8f", 0.25, 0.25, 0.25], ["Ga", "8i", 0.3454, 0, 0], ["Ga", "8j", 0.2823, 0.5, 0]], "relaxed_in": "r²SCAN", "before_relaxation": {"source": "a calculated one from the Materials Project", "space_group": "I4/mmm", "cell": {"a": 8.897, "c": 5.21}, "sites": [["Yb", "2a", 0, 0, 0], ["Cu", "8f", 0.25, 0.25, 0.25], ["Ga", "8i", 0.3458, 0, 0], ["Ga", "8j", 0.284, 0.5, 0]]}}, "notes_on_the_results": {"notes": ["The CuGa₂ in the mixture lies 21 meV per atom below a measured form, which is in space group P4/mmm (COD 1524302).", "Learned potentials relaxed some other structures of this formula and put them higher, and DFT didn't calculate them, so one may still be lower.", "No lower state came from starting with parallel or opposed spins."]}, "run_times": {"relaxation_and_ground_state": ["r²SCAN single point, 7 runs (13 atoms): from 21 s (160 k-points, light settings) to 88 s (160 k-points, spin-polarised, light settings) on 4 vCPUs (AMD EPYC), summing to 6.3 min.", "r²SCAN single point, 3 runs (26 atoms, spin-polarised, light settings): from 43 s (80 k-points) to 2.8 min (96 k-points) on 16 vCPUs (AMD EPYC), summing to 4.4 min.", "r²SCAN relaxation (13 atoms, 180 k-points, 5 steps): 36 s on 16 vCPUs (AMD EPYC).", "r²SCAN single point with band energies (13 atoms, 256 k-points, bands at 140 k-points): 21 s on 16 vCPUs (AMD EPYC).", "r²SCAN single point with density of states (13 atoms, 6×6×6 k-mesh, 12×12×12 k-mesh for the density of states): 22 s on 16 vCPUs (AMD EPYC).", "r²SCAN+SOC single point with density of states (13 atoms, 6×6×6 k-mesh, 12×12×12 k-mesh for the density of states): 4.9 min on 16 vCPUs (AMD EPYC).", "Together these used 3.2 vCPU-hours."]}}